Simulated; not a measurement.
{"formula": "Mg4SnSe6", "space_group": "Cc", "property": "point defect", "of": {"defect": "V on Sn's site"}, "method": {"name": "HSE06 supercell at one k-point, with the atoms held where r²SCAN+rVV10 left them after a search in PBEsol, and corrected for its size", "program": "VASP 6.6.1, with our DFT code for the band gap and the permittivities, and pydefect 0.10.1 for the correction", "known_error": "Twelve levels of V to Ni in five semiconductors, none an oxide or halide, lay 0.2 eV too near the valence band on average and up to 0.75."}, "notes": ["Charges from +1 to −1 were calculated, in a supercell of 66 atoms whose images lie 12.8 Å apart. There, at one mean-value k-point, away from Γ, VASP relaxed 15 defect structures with PBEsol, and then, with r²SCAN+rVV10, the best at each charge that the defect held. A relaxation stops, often at its first step in the second functional, once it is predicted to gain under 4 meV more in the first or 8 meV in the second, and that gain is counted. One that runs out of steps may have up to 50 meV left. The size correction (after Kumagai and Oba) uses a static permittivity of 9.3 to 11.1 by axis.", "Where V has a partly filled d or f shell, its levels are less sure, since its structures and spins come from semilocal functionals, and a hybrid too can misplace such a shell.", "Only the nearest neighbours are listed, so longer bonds may be left out.", "The remaining notes are on the crystal's structure and ground state.", "The gap in r²SCAN+rVV10 is typically 20 to 30% too narrow, by our tests."], "caution": "Some of these results are doubtful; see the notes after them.", "values": {"host_band_gap_eV": 2.68, "stable_charges": [1, 0, -1], "transition_levels": [{"charges": "+1/0", "above_valence_band_eV": 0.83, "below_conduction_band_eV": 1.85}, {"charges": "0/-1", "above_valence_band_eV": 1.53, "below_conduction_band_eV": 1.15}]}, "structure": {"cell": {"a": 12.886, "b": 7.339, "c": 13.01, "beta": 108.16}, "sites": [["Mg", "4a", 0, 0.1007, 0], ["Mg", "4a", 0.1253, 0.1031, 0.7897], ["Mg", "4a", 0.152, 0.3814, 0.4848], ["Mg", "4a", 0.3499, 0.1494, 0.1223], ["Sn", "4a", 0.4153, 0.2772, 0.7435], ["Se", "4a", 0.0331, 0.2228, 0.5891], ["Se", "4a", 0.1172, 0.2661, 0.2883], ["Se", "4a", 0.1707, 0.266, 0.9825], ["Se", "4a", 0.3288, 0.0164, 0.8035], ["Se", "4a", 0.345, 0.2156, 0.5418], ["Se", "4a", 0.3928, 0.4018, 0.2919]], "relaxed_in": "r²SCAN+rVV10", "starting_structure": "a calculated one from the Alexandria database"}, "ground_state": {"method": "r²SCAN+rVV10", "program": "our DFT code", "energy_above_hull_meV_per_atom": 100, "magnetic_order": "none"}, "notes_on_the_results": {"notes": ["VASP then ran HSE06 on three of the defect's structures and on the perfect cell, with the atoms held. Those are the states that were stable in r²SCAN or might become so, with any other spin that lay lowest in PBEsol but that neither of the two could hold, and the hybrid hasn't tested any other charge. The valence-band top is the perfect cell's highest level, moved by r²SCAN's step from its k-point to the true top, and the gap of 2.7 eV is HSE06's by our DFT code. These values leave out spin–orbit coupling, which narrows the ground state's gap by 0.07 eV.", "As the Fermi level rises through the gap, the defect's charge goes from +1 to 0, then −1. (+1/0) lies 0.83 eV above the valence-band top and 1.85 eV below the conduction-band bottom. (0/−1) lies 1.53 eV above the valence-band top and 1.15 eV below the conduction-band bottom.", "Counting from the valence-band top, the study from r²SCAN+rVV10's energies, in the same gap, has (+1/0) at 1.23 eV; (0/−1) at 1.85 eV.", "At a charge of +1, it has 4 Se at 2.23 to 2.33 Å, where Sn had 4 Se at 2.46 to 2.54 Å. At a charge of 0, with one unpaired electron and 85% of the atoms' spin on one V, it has 4 Se at 2.28 to 2.38 Å, where Sn had 4 Se at 2.46 to 2.54 Å. At a charge of −1, with two unpaired electrons and 93% of the atoms' spin on one V, it has 4 Se at 2.36 to 2.43 Å, where Sn had 4 Se at 2.46 to 2.54 Å.", "HSE06 often makes so wide a gap too narrow, by a few tenths of an eV or, in the widest, by over 2 eV, so levels may lie further from one edge or both than is given, and one just inside the true gap may be missed."]}, "run_times": {"this_property": ["Our DFT code, r²SCAN single point (22 atoms, 18 k-points): 14 s on 4 vCPUs (AMD EPYC).", "Our DFT code, r²SCAN single point (22 atoms, 64 k-points): 22 s on 16 vCPUs (Intel Xeon).", "Our DFT code, r²SCAN single point with band energies, 4 runs (22 atoms): from 17 s (32 k-points, bands at 4 k-points) to 44 s (18 k-points, bands at 61 k-points) on 16 vCPUs (Intel Xeon), summing to 1.9 min.", "Our DFT code, HSE06 single point with band energies (22 atoms, 18 k-points, bands at 1 k-point): 2.5 min on 32 vCPUs (Intel Xeon).", "Our DFT code, r²SCAN DFPT Γ-point phonons, permittivity and Born charges with their ground state (22 atoms, 30 k-points, further k-points of its own for the field's response): 5.4 min on 16 vCPUs (Intel Xeon).", "pydefect, finite-size charge corrections, 15 runs: 2 to 3 s each on 4 vCPUs, summing to 42 s.", "Its runs, timed or not, include those on the perfect crystal, and the semilocal search for the defect's structures."]}}